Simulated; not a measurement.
{"formula": "KEuPSe4", "space_group": "P2_1/m", "property": "a lanthanide's 4f levels, the gap with them, and whether a valence holds", "method": {"name": "r²SCAN+U on the 4f shell, starting from the crystal as relaxed in r²SCAN+rVV10", "program": "our DFT code", "settings": {"U": 5, "valence": 2}, "run_in": "r²SCAN+U, with Eu²⁺ and U = 5 eV", "in_general": "The crystal is recalculated, unmoved, with U on the 4f electrons, their spins usually parallel, without spin–orbit coupling or multiplets. Gaps are mostly too narrow: at U = 5 eV, EuO gets 0.3 eV in its measured cell, against 0.9 measured (Steeneken, arXiv:1203.6771), and less if relaxed without U. Trivalent ions' 4f levels lie too low against anions' states (empty ones by 1.5–2.5 eV in four oxides), widening Ce³⁺'s gaps. Our DFT code or VASP gives the states and their weights on the 4f shell, and our own scripts steer the shell to its valence and read the levels from those weights.", "caveats": ["The U of 5 eV was chosen here among published values, partly by the measured gaps of the lanthanides' sesquioxides, which may have included this crystal.", "With a divalent lanthanide this gap also depends on the program, since VASP's gaps at the same U were 0.3 to 0.7 eV narrower in tests."]}, "notes": ["4f levels: our DFT code calculated the crystal again in r²SCAN+U, with U − J = 5 eV on Eu's 4f electrons, which are in the valence, without spin–orbit coupling and without moving an atom. It started Eu as Eu²⁺, 4f⁷, with all 4f spins parallel."], "structure": {"cell": {"a": 6.797, "b": 6.902, "c": 8.912, "beta": 107.77}, "sites": [["K", "2e", 0.2266, 0.25, 0.4308], ["Eu", "2e", 0.2715, 0.25, 0.9512], ["P", "2e", 0.702, 0.25, 0.8044], ["Se", "2e", 0.8787, 0.25, 0.0586], ["Se", "2e", 0.9021, 0.25, 0.6514], ["Se", "4f", 0.4938, 0.5042, 0.7583]], "relaxed_in": "r²SCAN+rVV10", "starting_structure": "a measured one from the Crystallography Open Database"}, "values": {"band_gap_with_the_4f_electrons_by_r²SCAN+U_in_eV": 1.4, "position_of_the_highest_filled_4f_level_by_r²SCAN+U_in_eV": -0.4, "position_of_the_lowest_empty_4f_level_by_r²SCAN+U_in_eV": 10.0, "whether_the_4f_shell_keeps_its_valence_in_r²SCAN+U": true}, "notes_on_the_results": {"notes": ["The shell keeps that count.", "The highest filled 4f level is centred 0.4 eV below the top of the filled states that are less than half 4f, and the lowest empty one 10.0 eV above that top. The top of the valence band mixes 4f with other states, so the level from which these heights are measured can jump by over 1 eV between like crystals, whose heights shouldn't be compared.", "Band gap with the 4f electrons: 1.40 eV, from states that are 41% 4f to states that are 1% 4f.", "The spin moment on Eu is 6.92 μB, and the net spin moment 7.00 μB per formula unit."]}, "run_times": {"this_calculation": ["Our DFT code, r²SCAN+U ground state and band edges (14 atoms, 3×3×3 k-mesh, spin-polarised): 86 s on 16 vCPUs (AMD EPYC)."]}}